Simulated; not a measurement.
{"formula": "Tc", "space_group": "P6_3/mmc", "property": "a first look at the mean thermal expansion and, from orthorhombic up, each axis's", "method": {"name": "quasi-harmonic phonons in a learned potential, starting from the crystal as relaxed in r²SCAN", "program": "the learned potential PET-OMAD", "settings": {"potential": "PET-OMAD"}, "run_in": "PET-OMAD", "by_quantity": ["Grüneisen parameter: PET-OMAD, quasi-harmonic to first order, on a structure that the potential relaxed and DFT didn't, at 300 K", "heat capacity: PET-OMAD, quasi-harmonic to first order, at constant pressure, on a structure that the potential relaxed and DFT didn't, at 300 K", "linear thermal expansion: PET-OMAD, quasi-harmonic to first order, on a structure that the potential relaxed and DFT didn't, at 300 K; a mean over directions", "mean linear thermal expansion: PET-OMAD, quasi-harmonic to first order, on a structure that the potential relaxed and DFT didn't; a mean over directions"], "in_general": "The potential, not DFT, relaxes the crystal, whose phonons are calculated with it pulled and pushed. Grüneisen's relation gives the expansion, at the volume of 0 K. A potential's phonons can change erratically with strain. Which axis expands most is often wrong. The potential gives the forces and stresses. Our own scripts relax the crystal and take its compliance and force constants by finite differences, phonopy interpolates those, and the scripts sum over the modes.", "caveats": ["The phonons are on a dense mesh, with the crystal pulled and pushed a little. The axes are those of its cell in P6_3/mmc, with a = 2.72 and c = 4.36 Å. The values along them are very unsure: the length of our pulls alone can part two equivalent directions by 10 × 10⁻⁶/K, as it did when hcp Zr was treated as orthorhombic.", "In our test PET-OMAD ranked the axes rightly for only 11 of 22 crystals. It leaves out electrons, spins, defects, melting and other changes of phase, and any anharmonicity beyond the modes' shift with strain.", "This first-order formula was chosen here over the full quasi-harmonic one because it matched measured expansions better, and this crystal may have been among those compared."]}, "notes": ["Thermal expansion, quasi-harmonic to first order, in the learned potential PET-OMAD, which learned PBEsol. The potential itself relaxed the crystal, to 13.99 Å³ per atom, and every value here is for that structure, which DFT didn't relax. The phonons are on a dense mesh, with the crystal pulled and pushed a little. The axes are those of its cell in P6_3/mmc, with a = 2.72 and c = 4.36 Å. The values along them are very unsure: the length of our pulls alone can part two equivalent directions by 10 × 10⁻⁶/K, as it did when hcp Zr was treated as orthorhombic. In our test PET-OMAD ranked the axes rightly for only 11 of 22 crystals. It leaves out electrons, spins, defects, melting and other changes of phase, and any anharmonicity beyond the modes' shift with strain."], "caution": "Some of these results are doubtful; see the notes after them.", "values": {"mean_linear_thermal_expansion_at_300_K_by_a_learned_potential_in_10⁻⁶/K": 9.4, "mean_linear_thermal_expansion_from_300_to_1000_K_by_a_learned_potential_in_10⁻⁶/K": 9.8, "mean_Grüneisen_parameter_at_300_K_by_a_learned_potential": 2.55, "thermal_pressure_coefficient_at_300_K_by_a_learned_potential_in_MPa/K": 7.12, "Reuss_bulk_modulus_at_300_K_by_a_learned_potential_in_GPa": null, "heat_capacity_at_constant_pressure_at_300_K_by_a_learned_potential_in_J/(K·mol_of_atoms)": 24.2, "thermal_expansion_along_a_at_300_K_by_a_learned_potential_in_10⁻⁶/K": 8.3, "thermal_expansion_along_b_at_300_K_by_a_learned_potential_in_10⁻⁶/K": 8.3, "thermal_expansion_along_c_at_300_K_by_a_learned_potential_in_10⁻⁶/K": 11.8}, "structure": {"cell": {"a": 2.736, "c": 4.38}, "sites": [["Tc", "2c", "1/3", "2/3", 0.25]], "relaxed_in": "r²SCAN", "starting_structure": "a measured one from the Crystallography Open Database"}, "notes_on_the_results": {"notes": ["At 300 K the mean linear coefficient is 9.4 × 10⁻⁶/K: 8.3 across c and 11.8 along c. The mean coefficient is 6.3 at 100 K, 8.8 at 200 K, 9.7 at 400 K, 9.8 at 500 K, 9.9 at 700 K, 9.9 at 1000 K and 9.9 at 1300 K, and averages 9.8 from 300 to 1000 K. The modes and the stiffness are kept as at 0 K, so a real crystal's coefficient usually rises further when hot.", "At 300 K the coefficient is the mean Grüneisen parameter, 2.55, times the heat capacity, 2.80 J/(K cm³), over three times the bulk modulus, 251.8 GPa by Reuss's bound, all at the volume that zero-point motion gives at 0 K. The first two multiply to the thermal pressure coefficient, by which the pressure rises at fixed volume: 7.12 MPa/K.", "The lowest third of the modes, at 115 cm⁻¹ on average, have a Grüneisen parameter of 2.24, and add 2.8 × 10⁻⁶/K to the mean coefficient. For the middle third (161 cm⁻¹) those are 2.72 and 3.4, and for the highest (212 cm⁻¹) 2.70 and 3.2.", "If the cell were held, the thermal pressure would grow by 6.83 across c and 7.68 along c, in MPa/K. The compliances that turn that into strain, at the volume of 0 K, are S₁₁ + S₁₂ = 2.08, S₁₃ = −0.77 and S₃₃ = 2.91 per TPa.", "Zero-point motion changes the static crystal's volume by +0.34%, and warming to 300 K by a further +0.59%. The bulk modulus, 274.4 GPa in the static crystal, changes far more steeply with that than a crystal's usually does. So the 211.7 GPa that it comes to when warm isn't counted as a result, and the coefficients, which are divided by it, are less sure. The heat capacity at 300 K is 23.6 J/(K·mol of atoms) at constant volume, and 24.2 at constant pressure."]}, "run_times": {"this_calculation": ["The learned potential PET-OMAD, relaxation (2 atoms): 7 s on 4 vCPUs (AMD EPYC).", "The learned potential PET-OMAD, relaxation, and quasi-harmonic phonons in supercells (2-atom unit cell): 26 s on 4 vCPUs (AMD EPYC).", "Together these used 2.2 vCPU-minutes."]}}